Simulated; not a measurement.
{"formula": "ScInMo2O8", "space_group": "P-3m1", "property": "Bader charges", "method": {"name": "r²SCAN+U (U = 2.7 eV on Mo), with Bader's analysis of the density", "program": "our DFT code", "known_error": "In our tests on over 100 crystals, our DFT code's and VASP's mean charges of an element differed by 0.01 e in the median, and by about 0.3 e at most, in perchlorates, where our DFT code's match a calculation with all the electrons."}, "notes": ["Sites are numbered by element in the order of the structure's list, and are given only where an element's atoms differ by 0.05 e or more.", "A Bader charge is not an oxidation state: in a salt it's usually smaller, and in an alloy it also counts how the atoms share the space.", "Our own script averages the atoms' charges, and gives any maximum of the density on a bond between two like atoms of a non-metal or metalloid to those atoms.", "The remaining notes are on the crystal's structure and ground state.", "In our tests on oxides, the gap in r²SCAN with a U missed measured ones by 0.5 eV on average, and was about as often too wide as too narrow."], "structure": {"cell": {"a": 5.82, "c": 7.285}, "sites": [["Sc", "1a", 0, 0, 0], ["In", "1b", 0, 0, 0.5], ["Mo", "2d", "1/3", "2/3", 0.2497], ["O", "2d", "1/3", "2/3", 0.4859], ["O", "6i", 0.1655, 0.8345, 0.1725]], "relaxed_in": "r²SCAN+U (U = 2.7 eV on Mo)", "starting_structure": "a calculated one from the Open Quantum Materials Database"}, "values": {"mean_charges_e": {"Sc": 2.2, "In": 0.94, "Mo": 2.78, "O": -1.09}, "charges_of_unlike_sites_e": {"O1": -0.96, "O2": -1.13}, "mean_basin_volumes_Å3": {"Sc": 8.4, "In": 26.9, "Mo": 11.3, "O": 18.3}}, "ground_state": {"method": "r²SCAN+U", "program": "our DFT code", "energy_above_hull_meV_per_atom": 150, "magnetic_order": "none"}, "notes_on_the_results": {"notes": ["The basins leave out 4% of the cell, where the density is under 0.001 electrons per bohr³."]}, "run_times": {"this_property": ["Our DFT code, r²SCAN+U single point with Bader charges (12 atoms, 240 k-points): 20 s on 4 vCPUs (AMD EPYC)."]}}